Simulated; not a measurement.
{"formula": "Tl3NpSn2S6", "space_group": "C2/m", "property": "electric field gradients and quadrupole couplings", "method": {"name": "r²SCAN+rVV10", "program": "dft", "known_error": "In our tests on 74 crystals, none a known magnet or with a U, 83 quadrupole couplings lay typically 10% from the measured ones, but small ones can be far off, and in four salts with nearly degenerate d orbitals Fe's Mössbauer splittings were mostly 1.6 to 3 times too large."}, "notes": ["The gradients are for atoms at rest. Vzz is the tensor's principal value of largest size. A coupling is the size of eQVzz/h, for the isotope's tabulated quadrupole moment Q (Stone, IAEA, INDC(NDS)-0833, 2021). A site's number counts its element's sites in the structure's order.", "Spin–orbit coupling is left out, which can move the gradients at and beside Tl, Np and Sn. In our tests it moved some heavy elements' by next to nothing, and Bi's in Bi₂Se₃ by over half.", "We haven't compared a gradient at Tl1 and Tl2 with measurement, so the known error doesn't cover it.", "The gradients are those of the magnetic state, whose order, uneven filling of the orbitals or slight distortion can give a site a gradient or an asymmetry that the structure's symmetry forbids. Where it makes a site's atoms differ, the largest is given. An NQR line leaves out the hyperfine field of that order, which would split it.", "The remaining notes are on the crystal's structure and ground state.", "A partly filled 5f shell has several states in r²SCAN, and a calculation can end in one that is up to 0.1 eV per atom above the lowest, with another gap and another ranking of the magnetic orders.", "The ground state's moments on neptunium are the spins alone, without the orbital moments that spin–orbit coupling brings. The real moments on neptunium, and their order, may be quite different, or they may vanish.", "r²SCAN+rVV10 can give a metal moments that are too large, or that the real one lacks, and can choose the wrong order."], "caution": "Some of these results are doubtful; see the notes after them.", "structure": {"cell": {"a": 7.053, "b": 12.173, "c": 7.638, "beta": 107.58}, "sites": [["Tl", "2a", 0, 0, 0], ["Tl", "4g", 0, 0.3303, 0], ["Np", "2d", 0, 0.5, 0.5], ["Sn", "4h", 0, 0.1666, 0.5], ["S", "4i", 0.2468, 0, 0.7038], ["S", "8j", 0.2263, 0.339, 0.6985]], "relaxed_in": "r²SCAN+rVV10", "starting_structure": "a calculated one from the Alexandria database"}, "values": {"sites": {"Tl1": {"Vzz_1e21_V_per_m2": -9.19, "asymmetry": 0.37}, "Tl2": {"Vzz_1e21_V_per_m2": -8.28, "asymmetry": 0.07}, "Np": {"Vzz_1e21_V_per_m2": null}, "Sn": {"Vzz_1e21_V_per_m2": -0.63, "asymmetry": 0.61}, "S1": {"Vzz_1e21_V_per_m2": -5.18, "asymmetry": 0.26, "Vzz_axis": "towards a neighbouring Np", "isotope": "33S", "quadrupole_coupling_size_MHz": 8.69, "highest_NQR_line_MHz": 4.39}, "S2": {"Vzz_1e21_V_per_m2": -5.51, "asymmetry": 0.55, "Vzz_axis": "towards a neighbouring Np", "isotope": "33S", "quadrupole_coupling_size_MHz": 9.25, "highest_NQR_line_MHz": 4.85}}}, "ground_state": {"method": "r²SCAN+rVV10", "program": "dft", "energy_above_hull_meV_per_atom": 44, "magnetic_order": "antiferromagnetic"}, "notes_on_the_results": {"notes": ["In 10²¹ V/m², Vzz comes out as +12.9 (asymmetry 0.22) at Np. That isn't given as a value, since the f shell may be partly filled, and this calculation can't be relied on for which of its orbitals are filled.", "By Löwdin's projections, S1's p orbital along the axis of Vzz holds 1.57 electrons, and the two across it 1.50 each on average; S2's p orbital along the axis of Vzz holds 1.57 electrons, and the two across it 1.49 each on average. These counts move charge from anions to cations, so they compare only between sites with like neighbours, and to about 0.03 electron. In our tests an imbalance of under 0.2 electron followed the gradient poorly.", "At Tl1, Tl2 and Sn, a coarser mesh of k-points may change the gradient by up to a quarter, or by 0.04 × 10²¹ V/m² where it is small.", "The remaining notes are on the crystal's structure and ground state.", "The ground state's Fermi level lies about 0.3 eV below a gap of about 0.6 eV, with 2 holes between them for every 24 atoms. r²SCAN puts the filled 5f levels of neptunium too high and the empty ones too low, which can close a gap."]}, "run_times": {"this_property": ["r²SCAN+rVV10 single point with electric field gradients, 2 runs (24 atoms, spin-polarised): 5.0 min (168 k-points) and 5.7 min (336 k-points) on 16 vCPUs.", "r²SCAN+rVV10 single point (24 atoms, 144 k-points, spin-polarised): 7.0 min on 16 vCPUs (Intel Xeon).", "Together these used 4.7 vCPU-hours."]}}